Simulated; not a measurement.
{"material": "amorphous Ga₀.₉Y₀.₁O₁.₅ on monolayer WSe₂", "family": "amorphous insulators on monolayer channels", "design": {"channel": "WSe2", "host": "Ga", "guest": "Y", "share": 0.1, "nitrogen": 0}, "what": "one cell of amorphous Ga₀.₉Y₀.₁O₁.₅", "formula": "Ga43Y5O72", "method": "Quenched from the melt with the learned potential PET-MAD, which also gave the vibrations, and relaxed with its cell in r²SCAN (our DFT code). The gap with vibrations is from one snapshot, so its difference from the gap at rest is noisy. A gap is at Γ. It passes over one filled level for every 20 anions, and up to as many empty ones that are spread over fewer than ten atoms. The optical permittivity is from r²SCAN in VASP.", "check_against_measurements": {"summary": "This method failed its check, against 20 barriers for holes by photoemission on MoS₂ and WS₂ of one or more layers. A change of insulator was 1.31 eV off (root mean square), where 0.5 was allowed and predicting no change gives 1.28. The values were 1.0 eV off, and the worst, one each of TiO₂ and ZnO, 2.5 eV. Three changes of channel on silica were 0.95 eV off, against 0.57. Six conduction edges by internal photoemission were from 0.4 eV too low to 1.4 eV too high. These figures are from before hydrogen was tethered to the anions in the melt. The channel's gap, which the barrier for electrons subtracts, is unchecked, as are the density, the permittivity and the bonds.", "properties": {}}, "caveats": ["By our own rule, a cell is partly crystallised if its cations' strongest Bragg peak is over half a perfect crystal's. Glassy ones have 0.15 to 0.4 of it, and some lie between.", "The hybrid's gaps of these glasses can miss those of real films by about 2 eV either way. Silica's is 9.9 eV against a measured 8.9 (Afanas'ev and Stesmans, 2000)."], "quench_ps": 13.8, "partly_crystallised": false, "density_g_cm3": 5.0, "optical_permittivity_zz": 3.387, "gap_ev": {"r2scan": 2.897, "hse06": 4.015, "dielectric_dependent_pbe0": 5.195, "dielectric_dependent_pbe0_with_vibrations": 4.844}, "cations": {"Ga": {"anions_around": 4.558, "median_bond_angstrom": 1.896}, "Y": {"anions_around": 6.8, "median_bond_angstrom": 2.32}}, "largest_force_left_ev_angstrom": 0.044, "structure_from_learned_potential": {"lattice_angstrom": [[11.498, 0.0, 0.0], [0.0, 11.498, 0.0], [0.0, 0.0, 11.498]], "sites_fractional": [["Ga", 0.8642, 0.7766, 0.9528], ["O", 0.4954, 0.9224, 0.9411], ["Ga", 0.3374, 0.9023, 0.9519], ["O", 0.5301, 0.2624, 0.9372], ["O", 0.6057, 0.0573, 0.8007], ["O", 0.3477, 0.6874, 0.7648], ["O", 0.8146, 0.6517, 0.2903], ["Ga", 0.7237, 0.7171, 0.1602], ["O", 0.6766, 0.4511, 0.2175], ["Ga", 0.3277, 0.5237, 0.3638], ["O", 0.2186, 0.8983, 0.8377], ["Y", 0.957, 0.2464, 0.9814], ["O", 0.9158, 0.8884, 0.3541], ["O", 0.671, 0.6224, 0.6391], ["Ga", 0.3717, 0.7624, 0.516], ["O", 0.8273, 0.837, 0.1084], ["O", 0.4652, 0.6519, 0.5743], ["O", 0.7994, 0.641, 0.0384], ["O", 0.4407, 0.0891, 0.2981], ["O", 0.2355, 0.9668, 0.0631], ["O", 0.7939, 0.9216, 0.5859], ["O", 0.2619, 0.3781, 0.328], ["O", 0.7914, 0.2069, 0.8926], ["O", 0.0938, 0.7412, 0.6524], ["O", 0.9773, 0.0655, 0.9266], ["Ga", 0.7907, 0.4958, 0.3191], ["Ga", 0.1465, 0.3203, 0.2215], ["O", 0.5896, 0.101, 0.0855], ["Ga", 0.5234, 0.6601, 0.7308], ["Ga", 0.9064, 0.7347, 0.3932], ["Ga", 0.1093, 0.3843, 0.6861], ["Y", 0.8427, 0.5491, 0.6831], ["Ga", 0.7103, 0.7823, 0.5965], ["O", 0.1636, 0.0928, 0.7168], ["O", 0.8613, 0.1321, 0.6948], ["O", 0.3016, 0.8758, 0.6072], ["Ga", 0.3813, 0.2591, 0.2852], ["Ga", 0.8928, 0.9408, 0.203], ["O", 0.2775, 0.6176, 0.2494], ["O", 0.66, 0.0026, 0.3635], ["O", 0.5839, 0.8211, 0.6965], ["Ga", 0.5854, 0.3817, 0.3464], ["Ga", 0.3149, 0.5231, 0.7685], ["O", 0.897, 0.3825, 0.3588], ["Ga", 0.2305, 0.7855, 0.7249], ["O", 0.2497, 0.0776, 0.4525], ["O", 0.0388, 0.995, 0.1787], ["O", 0.0373, 0.9851, 0.549], ["Ga", 0.8394, 0.0437, 0.835], ["O", 0.835, 0.6743, 0.8264], ["Ga", 0.5887, 0.5922, 0.4883], ["O", 0.69, 0.4745, 0.4465], ["O", 0.1595, 0.2145, 0.9562], ["O", 0.0068, 0.4909, 0.5781], ["Ga", 0.2793, 0.178, 0.8009], ["Ga", 0.6143, 0.8931, 0.8341], ["Ga", 0.0143, 0.1153, 0.644], ["Ga", 0.4755, 0.6812, 0.0109], ["Ga", 0.9597, 0.8559, 0.6155], ["Ga", 0.7723, 0.2778, 0.745], ["O", 0.6245, 0.8546, 0.2036], ["O", 0.2614, 0.654, 0.463], ["Ga", 0.5694, 0.1453, 0.3928], ["Ga", 0.5705, 0.387, 0.8427], ["Ga", 0.5324, 0.4944, 0.1307], ["O", 0.4896, 0.346, 0.1961], ["O", 0.2128, 0.5273, 0.8928], ["O", 0.6115, 0.2865, 0.7143], ["O", 0.0572, 0.2632, 0.582], ["O", 0.2125, 0.505, 0.6426], ["O", 0.0379, 0.2194, 0.278], ["O", 0.254, 0.3331, 0.7796], ["O", 0.4743, 0.498, 0.7713], ["O", 0.0259, 0.3684, 0.8302], ["O", 0.4019, 0.5391, 0.0477], ["O", 0.354, 0.1008, 0.926], ["O", 0.1058, 0.7313, 0.1672], ["O", 0.8524, 0.2927, 0.1287], ["Y", 0.2218, 0.6017, 0.0697], ["Ga", 0.6638, 0.0095, 0.1863], ["O", 0.6797, 0.2383, 0.3086], ["Ga", 0.5869, 0.856, 0.3576], ["Ga", 0.2705, 0.0359, 0.6032], ["Ga", 0.1181, 0.6121, 0.551], ["O", 0.5728, 0.6547, 0.1404], ["O", 0.8826, 0.1414, 0.4289], ["Y", 0.0668, 0.0441, 0.3676], ["Ga", 0.177, 0.728, 0.3142], ["O", 0.262, 0.2021, 0.1886], ["O", 0.4773, 0.2786, 0.4189], ["O", 0.8095, 0.075, 0.1928], ["O", 0.7645, 0.9091, 0.8913], ["O", 0.4346, 0.8617, 0.4048], ["O", 0.8749, 0.7226, 0.5567], ["O", 0.1281, 0.4112, 0.0885], ["O", 0.0254, 0.8248, 0.9687], ["O", 0.0533, 0.6718, 0.4067], ["Ga", 0.5225, 0.1008, 0.9381], ["Ga", 0.8613, 0.2274, 0.2796], ["O", 0.5838, 0.6845, 0.8882], ["O", 0.3359, 0.7566, 0.0154], ["Ga", 0.1649, 0.3784, 0.9241], ["O", 0.2075, 0.889, 0.3225], ["Ga", 0.2502, 0.1263, 0.0522], ["O", 0.4849, 0.5211, 0.3753], ["Ga", 0.7179, 0.5754, 0.9194], ["Ga", 0.3352, 0.9813, 0.3526], ["Ga", 0.066, 0.9448, 0.8684], ["Ga", 0.1079, 0.8736, 0.1055], ["O", 0.7347, 0.4489, 0.8136], ["O", 0.8301, 0.3621, 0.6246], ["O", 0.6242, 0.1115, 0.5434], ["O", 0.6209, 0.4576, 0.9941], ["O", 0.957, 0.9266, 0.7567], ["Ga", 0.9362, 0.3478, 0.5097], ["Y", 0.6641, 0.2835, 0.0906], ["O", 0.6512, 0.7441, 0.4463], ["Ga", 0.5477, 0.1458, 0.6787], ["Ga", 0.7701, 0.0488, 0.4954], ["O", 0.3866, 0.123, 0.6817]]}, "structure_after_r2scan": {"lattice_angstrom": [[11.559, -0.26, -0.046], [-0.26, 11.298, 0.157], [-0.046, 0.157, 11.692]], "sites_fractional": [["Ga", 0.8629, 0.7815, 0.9513], ["O", 0.4981, 0.9177, 0.9411], ["Ga", 0.3366, 0.9052, 0.9491], ["O", 0.5385, 0.2566, 0.9444], ["O", 0.6128, 0.0555, 0.8037], ["O", 0.3468, 0.6853, 0.7555], ["O", 0.8142, 0.6589, 0.2877], ["Ga", 0.7234, 0.7233, 0.1576], ["O", 0.6742, 0.4611, 0.2162], ["Ga", 0.3261, 0.5214, 0.3631], ["O", 0.2181, 0.8987, 0.835], ["Y", 0.962, 0.2418, 0.9885], ["O", 0.9359, 0.8892, 0.344], ["O", 0.6687, 0.6231, 0.6391], ["Ga", 0.3689, 0.757, 0.5209], ["O", 0.8282, 0.8485, 0.1003], ["O", 0.4635, 0.6448, 0.5723], ["O", 0.7948, 0.6467, 0.0376], ["O", 0.4412, 0.0901, 0.2948], ["O", 0.2413, 0.9569, 0.0652], ["O", 0.8002, 0.9193, 0.5779], ["O", 0.2644, 0.3699, 0.3266], ["O", 0.7975, 0.2097, 0.8882], ["O", 0.0966, 0.7406, 0.6471], ["O", 0.9724, 0.066, 0.9127], ["Ga", 0.7895, 0.4996, 0.3205], ["Ga", 0.1487, 0.3136, 0.2215], ["O", 0.6072, 0.097, 0.0857], ["Ga", 0.5198, 0.6604, 0.7257], ["Ga", 0.9109, 0.7356, 0.3907], ["Ga", 0.0819, 0.3904, 0.6836], ["Y", 0.8411, 0.558, 0.6802], ["Ga", 0.7065, 0.7858, 0.5934], ["O", 0.1714, 0.0982, 0.7125], ["O", 0.852, 0.125, 0.6858], ["O", 0.3046, 0.8761, 0.6053], ["Ga", 0.3797, 0.2514, 0.289], ["Ga", 0.8993, 0.9454, 0.1985], ["O", 0.271, 0.6129, 0.2485], ["O", 0.6472, 0.0059, 0.3656], ["O", 0.5823, 0.8248, 0.6905], ["Ga", 0.5813, 0.3859, 0.3421], ["Ga", 0.3108, 0.5146, 0.7714], ["O", 0.8938, 0.3889, 0.3618], ["Ga", 0.2311, 0.7854, 0.7255], ["O", 0.2598, 0.0756, 0.4499], ["O", 0.0453, 0.001, 0.1633], ["O", 0.0395, 0.9923, 0.5357], ["Ga", 0.8286, 0.053, 0.8338], ["O", 0.8346, 0.6771, 0.8258], ["Ga", 0.5863, 0.589, 0.4892], ["O", 0.6866, 0.475, 0.4447], ["O", 0.16, 0.2019, 0.9611], ["O", 0.9987, 0.4972, 0.5858], ["Ga", 0.2896, 0.1755, 0.8036], ["Ga", 0.6125, 0.8815, 0.8346], ["Ga", 0.0163, 0.1033, 0.6498], ["Ga", 0.4724, 0.6833, 0.0027], ["Ga", 0.9668, 0.855, 0.6054], ["Ga", 0.7603, 0.2965, 0.7574], ["O", 0.6372, 0.854, 0.2126], ["O", 0.2599, 0.6452, 0.4624], ["Ga", 0.5739, 0.1454, 0.3961], ["Ga", 0.5601, 0.3879, 0.849], ["Ga", 0.5285, 0.4976, 0.1275], ["O", 0.486, 0.3463, 0.197], ["O", 0.2082, 0.5287, 0.8926], ["O", 0.6016, 0.2917, 0.7216], ["O", 0.0425, 0.2614, 0.5906], ["O", 0.2074, 0.4941, 0.6479], ["O", 0.0323, 0.2179, 0.2831], ["O", 0.2879, 0.3346, 0.8118], ["O", 0.4722, 0.5018, 0.7769], ["O", 0.0343, 0.3559, 0.8333], ["O", 0.3974, 0.536, 0.0459], ["O", 0.3592, 0.0942, 0.9307], ["O", 0.1042, 0.7258, 0.1615], ["O", 0.8521, 0.2956, 0.1267], ["Y", 0.2186, 0.5967, 0.0672], ["Ga", 0.6696, 0.0167, 0.2027], ["O", 0.6777, 0.2427, 0.3029], ["Ga", 0.5845, 0.8532, 0.3591], ["Ga", 0.2732, 0.0387, 0.6016], ["Ga", 0.1183, 0.6096, 0.5501], ["O", 0.5704, 0.6612, 0.1299], ["O", 0.8641, 0.1709, 0.4476], ["Y", 0.0815, 0.0394, 0.3575], ["Ga", 0.1736, 0.7228, 0.3078], ["O", 0.2558, 0.1903, 0.1942], ["O", 0.4799, 0.2747, 0.4193], ["O", 0.8196, 0.078, 0.2138], ["O", 0.7671, 0.9048, 0.8795], ["O", 0.4318, 0.8528, 0.403], ["O", 0.8777, 0.7222, 0.5503], ["O", 0.129, 0.3986, 0.0854], ["O", 0.0235, 0.8266, 0.9623], ["O", 0.0528, 0.6683, 0.4046], ["Ga", 0.5327, 0.0926, 0.9434], ["Ga", 0.8605, 0.2341, 0.281], ["O", 0.5833, 0.6957, 0.8826], ["O", 0.333, 0.7519, 0.0032], ["Ga", 0.1755, 0.3693, 0.9241], ["O", 0.2073, 0.8871, 0.3191], ["Ga", 0.2531, 0.1196, 0.0559], ["O", 0.4829, 0.5229, 0.3737], ["Ga", 0.7168, 0.5813, 0.9167], ["Ga", 0.3394, 0.9762, 0.3534], ["Ga", 0.0668, 0.9493, 0.8617], ["Ga", 0.1039, 0.8712, 0.0991], ["O", 0.7328, 0.4524, 0.8172], ["O", 0.8238, 0.3654, 0.6306], ["O", 0.6217, 0.1143, 0.5511], ["O", 0.615, 0.4636, 0.9928], ["O", 0.9753, 0.9395, 0.7368], ["Ga", 0.9112, 0.3219, 0.5101], ["Y", 0.6636, 0.2907, 0.0972], ["O", 0.651, 0.7431, 0.4473], ["Ga", 0.5479, 0.1443, 0.6843], ["Ga", 0.7757, 0.0733, 0.5447], ["O", 0.3896, 0.1211, 0.6859]]}, "run_times": ["r²SCAN and HSE06 on the channel in our DFT code, 2 runs (3 to 12 atoms): 24 to 45 s each on 16 vCPUs (AMD EPYC, Intel Xeon).", "melt, quench and vibrations of the glass with PET-MAD, 6 runs (120 atoms): 2,027 to 2,249 s each on 4 vCPUs (AMD EPYC).", "r²SCAN relaxation of the glass in our DFT code, 6 runs (120 atoms): 120 to 262 s each on 16 vCPUs (AMD EPYC).", "levels of the glass in our DFT code, once with HSE06 and twice with dielectric-dependent PBE0, 6 runs (120 atoms): 415 to 576 s each on 16 vCPUs (AMD EPYC, Intel Xeon).", "melt and quench of the film with PET-MAD, 16 runs (157 atoms): 1,183 to 3,235 s each on 4 vCPUs (AMD EPYC, Intel Xeon).", "relaxation of the sheet on the film with PET-MAD and D3, 16 runs (193 atoms): 450 to 908 s each on 4 vCPUs (AMD EPYC).", "r²SCAN+rVV10 relaxation of the stack in our DFT code, 16 runs (193 atoms): 82 to 272 s each on 16 vCPUs (AMD EPYC, Intel Xeon)."]}